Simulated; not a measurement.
{"formula": "Tl3IBr2", "space_group": "Immm", "property": "effective masses", "method": {"name": "r²SCAN+rVV10 without spin–orbit coupling or phonons, as the bare bands' conductivity masses, averaged over each edge's carriers at 300 K", "program": "The DFT code and BoltzTraP2 26.3.1", "known_error": "Without spin–orbit coupling, masses in compounds of Tl, Pb, Bi, Po or At can be far off, and in our tests on two lead chalcogenides were about four times the measured ones or more."}, "notes": ["A carrier's mass is the harmonic mean over directions.", "The distance to the next band is the least at one k-point, among the states within 0.1 eV of the edge.", "Spin–orbit coupling on its heavy atoms can change the masses markedly.", "Coordinates of k are in the reciprocal axes of the conventional cell.", "The remaining notes are on the crystal's structure and ground state.", "Without spin–orbit coupling, the gap in r²SCAN+rVV10 of a halide of Tl or Pb is typically about 10% too narrow.", "With spin–orbit coupling a gap in r²SCAN+rVV10 is usually too narrow, so it needn't be nearer the real one than the gap without."], "caution": "The crystal's structure or ground state is in some doubt; see the notes after the results.", "values": {"electron_mass_mₑ": 0.33, "electron_masses_by_direction_mₑ": {"along a": 0.33, "along c": 0.33, "along b": 0.35}, "electron_density_of_states_mass_mₑ": 0.78, "effective_density_of_conduction_states_at_300_K_per_cm3": 1.7e+19, "conduction_bottom_at": "zone-boundary point k = (0, 0.5, 0.5)", "distance_to_the_next_conduction_band_eV": 0.95, "hole_mass_mₑ": 0.42, "hole_masses_by_direction_mₑ": {"along b": 0.28, "along c": 0.53, "along a": 0.56}, "hole_density_of_states_mass_mₑ": 0.75, "effective_density_of_valence_states_at_300_K_per_cm3": 1.6e+19, "valence_top_at": "zone-boundary point k = (0.5, 0.5, 0)", "distance_to_the_next_valence_band_eV": 0.59}, "structure": {"cell": {"a": 4.763, "b": 6.744, "c": 14.189}, "sites": [["Tl", "2a", 0, 0, 0], ["Tl", "4i", 0, 0, 0.3217], ["I", "2d", 0.5, 0, 0.5], ["Br", "4j", 0.5, 0, 0.1627]], "relaxed_in": "r²SCAN+rVV10", "starting_structure": "a calculated one from the Alexandria database"}, "ground_state": {"method": "r²SCAN+rVV10", "program": "dft", "energy_above_hull_meV_per_atom": 36, "magnetic_order": "none"}, "notes_on_the_results": {"notes": ["The conduction band comes within 0.02 eV of its bottom at the zone-boundary point k = (0.5, 0.5, 0) too.", "The remaining notes are on the crystal's structure and ground state.", "Another structure of this formula, one built by analogy with a form of K₃IBr₂, in space group P-3m1, lies 6 meV per atom below the crystal."]}, "run_times": {"this_property": ["r²SCAN+rVV10 single point with band energies (6 atoms, 48 k-points, bands at 48 k-points): 11 s on 4 vCPUs (Intel Xeon).", "r²SCAN+rVV10 single point with band energies, 5 runs (6 atoms, 48 k-points): from 7 s (bands at 213 k-points) to 15 s (bands at 320 k-points) on 16 vCPUs (Intel Xeon), summing to 51 s.", "BoltzTraP2, band interpolation and Boltzmann transport (6 atoms, 2 bands, 759 irreducible k-points): 22 s on 4 vCPUs (AMD EPYC).", "Together these used 16 vCPU-minutes."]}}